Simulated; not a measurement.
{"formula": "Cu4AgZn5", "space_group": "P4/mmm", "property": "relaxed structure and formation energy", "method": {"name": "r²SCAN", "program": "dft", "known_error": "On alloys and other crystals with few anions or none in our tests, it missed measured formation enthalpies by 0.05 eV per atom and volumes by 1.5% on average. Its competing phases and elements may have used any of our builds. Put on one zero, their energies agreed within 0.13 meV per atom in nine of ten, but about one magnetic run in fifty ended in another state."}, "notes": ["A learned potential took the relaxation's first steps, and DFT finished it. No distortion of lower symmetry was looked for, except any that an order of spins or orbitals brings, so the crystal may be unstable against one.", "The hull is built from a list of measured and predicted phases of these elements, in the same method. Most of those were relaxed by a learned potential and then loosely by DFT, which in a few left the potential's cell as it was.", "In our tests the cohesive energies of 22 transition metals missed by 0.4 eV per atom on average, and a compound carries its elements' errors in proportion.", "The states at the Fermi level are averaged over about 0.1 eV.", "A label such as Cu1 counts that element's sites, in the structure's order.", "The formation energy is relative to fcc Cu, fcc Ag and hcp Zn.", "Our list of phases has no other structure of this formula, so none was compared."], "structure": {"cell": {"a": 2.934, "c": 15.166}, "sites": [["Cu", "2g", 0, 0, 0.214], ["Cu", "2g", 0, 0, 0.4045], ["Ag", "1a", 0, 0, 0], ["Zn", "1d", 0.5, 0.5, 0.5], ["Zn", "2h", 0.5, 0.5, 0.1191], ["Zn", "2h", 0.5, 0.5, 0.3088]], "relaxed_in": "r²SCAN", "before_relaxation": {"source": "a calculated one from the Alexandria database", "space_group": "P4/mmm", "cell": {"a": 3.036, "c": 14.826}, "sites": [["Cu", "2g", 0, 0, 0.2128], ["Cu", "2g", 0, 0, 0.4046], ["Ag", "1a", 0, 0, 0], ["Zn", "1d", 0.5, 0.5, 0.5], ["Zn", "2h", 0.5, 0.5, 0.1187], ["Zn", "2h", 0.5, 0.5, 0.308]]}}, "values": {"formation_energy_eV_per_atom": -0.092, "energy_above_hull_meV_per_atom": 14, "cohesive_energy_eV_per_atom": 2.67, "band_gap_eV": 0.0, "states_at_fermi_level_per_eV_per_atom": 0.25, "unenhanced_sommerfeld_coefficient_mJ_per_K2_per_mol_of_atoms": 0.58, "density_g_per_cm3": 8.76, "volume_Å3_per_atom": 13.06, "magnetic_order": "none", "dimensions_of_bonding": 3, "is_polar": false, "nearest_neighbours_Å": {"Cu–Zn": 2.52, "Ag–Zn": 2.75}, "neighbours": {"Cu1": "8 Zn (4 at 2.52 and 4 at 2.53 Å) and 5 Cu (1 at 2.89 and 4 at 2.93 Å)", "Cu2": "8 Zn at 2.53 Å and 6 Cu (1 at 2.89, 1 at 2.90 and 4 at 2.93 Å)", "Ag": "8 Zn at 2.75 Å and 4 Ag at 2.93 Å", "Zn1": "8 Cu at 2.53 Å and 6 Zn (2 at 2.90 and 4 at 2.93 Å)", "Zn2": "4 Cu at 2.53 Å, 4 Ag at 2.75 Å and 5 Zn (1 at 2.88 and 4 at 2.93 Å)", "Zn3": "8 Cu (4 at 2.52 and 4 at 2.53 Å) and 6 Zn (1 at 2.88, 1 at 2.90 and 4 at 2.93 Å)"}, "shortest_distances_of_other_pairs_Å": {"Cu–Ag": 3.25}, "lowest_mixture_of_other_formulas": [{"formula": "Cu5Zn8", "space_group": "I-43m", "share_of_atoms": 0.753, "formation_energy_eV_per_atom": -0.126, "structure_is_from": "the Materials Project"}, {"formula": "Cu3Zn", "space_group": "Pm-3m", "share_of_atoms": 0.147, "formation_energy_eV_per_atom": -0.076, "structure_is_by_analogy": true}, {"formula": "Ag", "share_of_atoms": 0.1}], "energy_above_that_mixture_meV_per_atom": 14}, "notes_on_the_results": {"notes": ["The relaxed crystal is itself among the listed phases, one from Alexandria.", "No lower state came from starting with parallel spins."]}, "run_times": {"relaxation_and_ground_state": ["The learned potential PET-MAD, first guess at the structure, which DFT may not use (10 atoms): 15 s on 4 vCPUs (AMD EPYC).", "r²SCAN single point, 5 runs (10 atoms): from 9 s (64 k-points, spin-polarised) to 20 s (676 k-points) on 4 vCPUs (AMD EPYC), summing to 70 s.", "r²SCAN relaxation (10 atoms, 324 k-points, 5 steps): 7 s on 16 vCPUs (AMD EPYC).", "r²SCAN single point with band energies (10 atoms, 507 k-points, bands at 169 k-points): 12 s on 16 vCPUs (AMD EPYC).", "Together these used 11 vCPU-minutes."]}}